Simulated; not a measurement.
{"formula": "Ni2HfAl", "space_group": "Fm-3m", "property": "relaxed structure and ground state", "method": {"name": "rev-vdW-DF2", "program": "VASP 6.6.1", "in_general": "The crystal is relaxed with density functional theory in VASP, a plane-wave PAW code, using rev-vdW-DF2, a nonlocal van der Waals functional, with spin. DFT starts from a learned potential's guess (PET-MAD or PET-OMat) where that lies near the starting structure, and from the starting structure too where the guess goes far. A few collinear magnetic orders are tried wherever a moment survives, and the relaxation keeps the starting symmetry unless such an order lowers it. All this is at 0 K, for perfectly ordered crystals, without zero-point energy, spin–orbit coupling or a Hubbard U. VASP gives the energies, forces and stresses, and our own optimiser moves the atoms and the cell, with the stress corrected for the finite cutoff."}, "values": {"volume_Å3_per_atom": 13.89, "density_g_per_cm3": 9.65, "formation_energy_eV_per_atom": -0.65, "band_gap_eV": 0.0, "magnetic_order": "none"}, "structure": {"cell": {"a": 6.057}, "sites": [["Ni", "8c", 0.25, 0.25, 0.25], ["Hf", "4a", 0, 0, 0], ["Al", "4b", 0.5, 0.5, 0.5]], "relaxed_in": "rev-vdW-DF2", "starting_structure": "a calculated one from the Materials Project", "before_relaxation": {"space_group": "Fm-3m", "cell": {"a": 6.03}, "sites": [["Ni", "8c", 0.25, 0.25, 0.25], ["Hf", "4a", 0, 0, 0], ["Al", "4b", 0.5, 0.5, 0.5]]}}, "notes_on_the_results": {"notes": ["Relaxed Ni₂HfAl: space group Fm-3m, 4 atoms in the primitive cell, 13.89 Å³ per atom, 9.65 g/cm³", "Neighbours: Ni has 4 Hf at 2.62 Å, 4 Al at 2.62 Å and 6 Ni at 3.03 Å. Hf has 8 Ni at 2.62 Å and 6 Al at 3.03 Å. Al has 8 Ni at 2.62 Å and 6 Hf at 3.03 Å.", "Formation energy: −0.650 eV per atom, from ferromagnetic fcc Ni (space group Fm-3m), hcp Hf (space group P6_3/mmc) and fcc Al (space group Fm-3m).", "Magnetism: no moments. No lower state came from starting with parallel or opposed spins.", "Band gap (rev-vdW-DF2): none, so it is a metal. The density of states at the Fermi level, averaged over about 0.1 eV, is 0.71 per eV per atom."]}, "run_times": {"this_calculation": ["VASP, rev-vdW-DF2 single point, 11 runs (light settings): from 23 s (4 atoms, 8×8×8 k-mesh) to 2.6 min (8 atoms, 256 k-points, spin-polarised) on 16 vCPUs, summing to 12 min.", "The learned potential PET-OMat, finite-difference Hessian to precondition DFT's relaxation, 2 runs (4 atoms): 18 to 19 s each on 4 vCPUs (Intel Xeon).", "VASP, rev-vdW-DF2 relaxation, 2 runs (4 atoms, 3 steps): 63 s (7×7×7 k-mesh) and 2.2 min (2,000 k-points) on 16 vCPUs.", "VASP, rev-vdW-DF2 single point with band energies (4 atoms, 9×9×9 k-mesh, bands at 72 k-points): 53 s on 16 vCPUs (AMD EPYC).", "Together these used 4.3 vCPU-hours."]}}